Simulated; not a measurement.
{"formula": "BaBiO(AsO4)", "space_group": "C2/m", "property": "spin–orbit splittings at the band edges", "method": {"name": "r²SCAN with spin–orbit coupling", "program": "dft", "known_error": "In our tests on 11 semiconductors with no atom heavier than tellurium, r²SCAN's split-off energies were typically 5% under the measured ones (in Carrier and Wei, arXiv:cond-mat/0403409), while its gaps are usually too narrow, and its spin splittings have had only one test against measurement (Sakano et al., arXiv:1205.3005)."}, "notes": ["The bands, and so the gap, were made self-consistent with spin–orbit coupling, with no atom moved.", "The crystal has an inversion, which with time reversal keeps every level twofold, so no band's spins are split.", "Coordinates of k are in the reciprocal axes of the conventional cell.", "The remaining notes are on the crystal's structure and ground state.", "With spin–orbit coupling a gap in r²SCAN is usually too narrow, so it needn't be nearer the real one than the gap without."], "values": {"r²SCAN_gap_without_the_coupling_eV": 3.5, "r²SCAN_gap_with_the_coupling_eV": 3.27, "valence_top_at": "near k = (0, 0.58, 0)", "conduction_bottom_at": "zone-boundary point k = (1, 0, −0.5)", "valence_spin_splitting_meV": 0, "valence_spin_splitting_coefficient_α_eV_Å": 0, "conduction_spin_splitting_meV": 0, "conduction_spin_splitting_coefficient_α_eV_Å": 0}, "structure": {"cell": {"a": 13.568, "b": 5.627, "c": 7.219, "beta": 112.6}, "sites": [["Ba", "4i", 0.176, 0, 0.147], ["Bi", "4i", 0.4878, 0, 0.7561], ["As", "4i", 0.1565, 0, 0.6517], ["O", "4g", 0, 0.2715, 0], ["O", "4i", 0.0814, 0, 0.4063], ["O", "4i", 0.2891, 0, 0.69], ["O", "8j", 0.1394, 0.2451, 0.7758]], "relaxed_in": "r²SCAN", "starting_structure": "a calculated one from the Open Quantum Materials Database"}, "ground_state": {"method": "r²SCAN", "program": "dft", "energy_above_hull_meV_per_atom": 30, "magnetic_order": "none"}, "notes_on_the_results": {"notes": ["Without the coupling, neither edge is a threefold level that lies clear of the other bands, so no split-off energy is given.", "The remaining notes are on the crystal's structure and ground state.", "Another structure of this formula, one built by analogy with a form of CaBiAsO₅, in space group P-1, lies 29 meV per atom below the crystal.", "Without spin–orbit coupling, a wide gap in r²SCAN of an oxide of Bi is typically within about 10% of the measured edge of absorption."]}, "run_times": {"this_property": ["r²SCAN+SOC single point with band energies (16 atoms, 48 k-points, with a search for the band edges over many further k-points): 17 s on 16 vCPUs (AMD EPYC)."]}}